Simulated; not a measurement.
{"formula": "Ga7AlSb8", "space_group": "F-43m", "property": "point defect", "of": {"defect": "Al vacancy"}, "method": {"name": "HSE06 supercell at one k-point, with the atoms relaxed from where r²SCAN+rVV10 left them after a search in PBEsol, and corrected for its size, with r²SCAN+rVV10's changes of energy in a larger supercell of 128 atoms", "program": "VASP 6.6.1, with our DFT code for the band gap and the permittivities, and pydefect 0.10.1 for the correction", "known_error": "This sort of defect wasn't checked systematically, but donors' levels deeper than 0.1 eV were 0.3 eV from measured ones on average, and anion vacancies' 0.5 eV; those tests had no larger supercell and no relaxation in the hybrid."}, "notes": ["Charges from +1 to −3 were calculated, in a supercell of 64 atoms whose images lie 12.2 Å apart. There, at one mean-value k-point, away from Γ, VASP relaxed 14 defect structures with PBEsol, and then, with r²SCAN+rVV10, the best at each charge that the defect held. A relaxation stops, often at its first step in the second functional, once it is predicted to gain under 4 meV more in the first or 8 meV in the second, and that gain is counted. One that runs out of steps may have up to 50 meV left. The size correction (after Kumagai and Oba) uses a static permittivity of 15.6.", "At a charge of −1 or above, the vacancy's holes can bond the anions around it in many ways. So further starting structures brought those anions together, or moved one towards the empty site. The most promising new structures, if any, were also relaxed in r²SCAN+rVV10, and count where it finds them clearly lower. A still lower one isn't ruled out.", "Only the nearest neighbours are listed, so longer bonds may be left out.", "The remaining notes are on the crystal's structure and ground state.", "Without spin–orbit coupling, a narrow gap in r²SCAN+rVV10 of a compound of Sb, Te, Hg or Tl can be too wide as well as too narrow.", "With spin–orbit coupling a gap in r²SCAN+rVV10 is usually too narrow, so it needn't be nearer the real one than the gap without."], "caution": "Some of these results are doubtful; see the notes after them.", "structure": {"cell": {"a": 12.222}, "sites": [["Ga", "4a", 0, 0, 0], ["Ga", "24g", 0.0002, 0.25, 0.25], ["Al", "4b", 0.5, 0.5, 0.5], ["Sb", "16e", 0.3746, 0.3746, 0.3746], ["Sb", "16e", 0.875, 0.875, 0.875]], "relaxed_in": "r²SCAN+rVV10", "starting_structure": "an ordered model of a disordered alloy, made by putting other elements into a structure from the Materials Project or the Crystallography Open Database and relaxing it with the learned potential PET-OMat"}, "values": {"host_band_gap_eV": 0.93, "stable_charges": null, "transition_levels": [{"charges": "0/-1", "above_valence_band_eV": null, "below_conduction_band_eV": null}, {"charges": "-1/-2", "above_valence_band_eV": null, "below_conduction_band_eV": null}, {"charges": "-2/-3", "above_valence_band_eV": null, "below_conduction_band_eV": null}]}, "ground_state": {"method": "r²SCAN+rVV10", "program": "our DFT code", "energy_above_hull_meV_per_atom": 1, "magnetic_order": "none"}, "notes_on_the_results": {"notes": ["VASP then relaxed the perfect cell and three of the defect's structures in HSE06, on the same lattice but without dispersion forces. The perfect cell's atoms hardly moved. The valence-band top is the perfect cell's highest level, moved by r²SCAN's step from its k-point to the true top, and the gap of 0.9 eV is HSE06's by our DFT code. These values leave out spin–orbit coupling, which narrows the ground state's gap by 0.21 eV.", "A carrier is widely spread in the hybrid. In so small a cell its exchange with itself and the size correction then make its level too deep, so that isn't settled. In our tests such acceptors came out 0.15 to 0.35 eV deeper than measured.", "With r²SCAN+rVV10, VASP also relaxed the states that are stable or nearly so in a larger supercell, of 128 atoms whose images lie 17.3 Å apart, and corrected them likewise. That changed their energies by −0.03 eV at −1 and +0.01 eV at −3. HSE06 wasn't run in that cell, and its energies at those charges are given the same changes.", "As the Fermi level rises through the gap, the defect's charge seems to go from 0 to −1, then −2, then −3. (0/−1) isn't settled: at a charge of 0, a further hole may well be held like the one before it, but this method can't show by how much. (−1/−2) isn't settled: at a charge of −1, a further hole may well be held like the one before it, but this method can't show by how much. (−2/−3) isn't settled, and came out 0.62 eV above the valence-band top and 0.30 eV below the conduction-band bottom. It isn't known whether the defect can turn positive.", "Counting from the valence-band top, the study from r²SCAN+rVV10's energies, in the same gap, has (0/−1) shallow, about 0.019 eV from the valence-band top by a hydrogen-like model; (−1/−2) shallow, about 0.076 eV from the valence-band top by a hydrogen-like model; (−2/−3) shallow, about 0.17 eV from the valence-band top by a hydrogen-like model.", "At a charge of −3, its 4 nearest Sb (at first 2.65 Å away) move about 0.35 Å inwards. At a charge of −2, with one unpaired electron and 31% of the atoms' spin on one Sb, its 4 nearest Sb (at first 2.65 Å away) move by 0.2 to 0.5 Å inwards.", "At a charge of −1 it can rearrange, but the best such structure that was found misses being stable by 0.41 eV where it comes nearest: one Sb atom nearby moves 2.3 Å, into the empty site, and then has 3 Sb at 2.84 to 2.87 Å and 1 Ga at 3.42 Å.", "The defect's own relaxation in HSE06 gained 0.06 eV at −1, 0.07 eV at −2 and 0.01 eV at −3. At a charge of −2 a carrier has a wide orbital, which in so small a cell gains up to 0.07 eV too much by exchange with itself, so it may be bound that much less.", "The following capture's numbers are only for information, and aren't settled, since its level isn't. At a charge of −3 the defect can capture a hole from the valence-band top, which frees 0.62 eV. The atoms then move, by 2.4 amu^½ Å in mass-weighted distance, and give 0.10 eV to phonons, so the emission peaks at 0.53 eV. Of that relaxation, 0.02 eV is the correction for the cell's size, mostly for the ions' polarisation beyond it. The motion and its forces are only those within the cell. They relax too little within the cell for the phonons' energy to be told from noise, but by a classical estimate the band is 0.17 eV wide at half its height at 300 K. As it came, that energy is 18 meV, for a Huang–Rhys factor of 5.4, which is only for information. The two states' parabolas cross 0.70 eV up, which is the classical barrier to capture without light. Any error in HSE06's gap passes into these energies.", "These further numbers aren't settled. By HSE06's own states, at −1, −2 and −3, (−1/−2) lies 0.33 eV inside the valence band. The energy of so spread a hole depends on the cell. At its one k-point, the perfect crystal's highest filled level lies 0.22 eV below the valence-band top, and the hole gains up to 0.07 eV by exchange with itself.", "The study in r²SCAN has these doubts, which the hybrid hasn't tested. With the Fermi level at the valence-band top, Ga on Al's site and a distant vacancy of Ga together cost 0.9 eV less, so there this vacancy may turn into such a pair."]}, "run_times": {"this_property": ["Our DFT code, r²SCAN single point, 2 runs (16 atoms): 11 s (3×3×3 k-mesh) and 19 s (5×5×5 k-mesh) on 4 vCPUs (AMD EPYC).", "Our DFT code, r²SCAN single point with band energies (16 atoms, 4×4×4 k-mesh, bands at 32 k-points): 13 s on 16 vCPUs (AMD EPYC).", "Our DFT code, r²SCAN single point with band energies, 3 runs (16 atoms, 4×4×4 k-mesh): from 15 s (bands at 4 k-points) to 25 s (bands at 11 k-points) on 4 vCPUs (AMD EPYC), summing to 61 s.", "Our DFT code, HSE06 single point with band energies (16 atoms, 4×4×4 k-mesh, bands at 1 k-point): 1.8 min on 16 vCPUs (AMD EPYC).", "Our DFT code, r²SCAN DFPT Γ-point phonons, permittivity and Born charges with their ground state (16 atoms, 5×5×5 k-mesh, further k-points of its own for the field's response): 2.7 min on 16 vCPUs (AMD EPYC).", "pydefect, finite-size charge corrections, 22 runs: 2 to 4 s each on 4 vCPUs, summing to 61 s.", "Its runs, timed or not, include those on the perfect crystal, and the semilocal search for the defect's structures."]}}